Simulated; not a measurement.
{"formula": "C16H16FNO3", "space_group": "P2_1", "property": "relaxed structure and formation energy", "method": {"name": "r²SCAN+rVV10", "program": "dft", "known_error": "On molecular and organic crystals with hydrogen in our tests, none with a Hubbard U, it put 14 formation energies 0.1 eV per atom below their measured enthalpies, and made volumes 5% too small, on average. Its competing phases and elements may have used any of our builds. Put on one zero, their energies agreed within 0.13 meV per atom in nine of ten, but about one magnetic run in fifty ended in another state."}, "notes": ["The hull is built from a list of measured and predicted phases of these elements, in the same method. Most of those were relaxed by a learned potential and then loosely by DFT, which in a few left the potential's cell as it was.", "The formation energy leaves out zero-point energy, which matters with so much hydrogen.", "The cohesive energy is relative to free atoms, and not to free molecules.", "An organic compound can lie far above the hull and still keep, since its bonds change only over high barriers.", "The groups are judged by their atoms' distances, and leave out bonds to metals.", "A label such as C1 counts that element's sites, in the structure's order.", "The formation energy is relative to graphite, H₂ molecules, O₂ molecules, N₂ molecules and F₂ molecules.", "Our list of phases has no other structure of this formula, so none was compared.", "In a crystal of molecules, the gap in r²SCAN+rVV10 was typically 35 to 45% narrower than by G₀W₀ in our tests."], "structure": {"cell": {"a": 7.173, "b": 7.89, "c": 12.489, "beta": 105.22}, "sites": [["C", "2a", 0.0157, 0, 0.2161], ["C", "2a", 0.0269, 0.0417, 0.8119], ["C", "2a", 0.053, 0.2174, 0.5573], ["C", "2a", 0.0582, 0.4781, 0.0154], ["C", "2a", 0.1028, 0.462, 0.131], ["C", "2a", 0.1218, 0.1291, 0.6572], ["C", "2a", 0.1779, 0.4042, 0.9571], ["C", "2a", 0.18, 0.2936, 0.505], ["C", "2a", 0.2663, 0.372, 0.1892], ["C", "2a", 0.3218, 0.1118, 0.7013], ["C", "2a", 0.3388, 0.3098, 0.0144], ["C", "2a", 0.376, 0.2758, 0.5527], ["C", "2a", 0.3831, 0.2948, 0.1305], ["C", "2a", 0.38, 0.809, 0.0474], ["C", "2a", 0.4195, 0.6621, 0.7085], ["C", "2a", 0.4504, 0.1846, 0.6491], ["H", "2a", -0.0075, 0.6348, 0.8048], ["H", "2a", 0.0183, 0.9831, 0.303], ["H", "2a", 0.0667, 0.0522, 0.0267], ["H", "2a", 0.102, 0.7289, 0.4771], ["H", "2a", 0.1298, 0.3671, 0.4294], ["H", "2a", 0.1477, 0.946, 0.2016], ["H", "2a", 0.1629, 0.0897, 0.865], ["H", "2a", 0.2976, 0.3629, 0.2786], ["H", "2a", 0.3014, 0.5713, 0.6917], ["H", "2a", 0.2794, 0.8104, 0.9648], ["H", "2a", 0.3182, 0.7353, 0.1032], ["H", "2a", 0.377, 0.0402, 0.777], ["H", "2a", 0.3784, 0.7759, 0.6581], ["H", "2a", 0.3945, 0.669, 0.3195], ["H", "2a", 0.4116, 0.9383, 0.0783], ["H", "2a", 0.4545, 0.1042, 0.3109], ["O", "2a", 0.1508, 0.4124, 0.846], ["O", "2a", 0.4446, 0.2248, 0.956], ["O", "2a", 0.4582, 0.7006, 0.8238], ["N", "2a", 0.0149, 0.558, 0.294], ["F", "2a", 0.5012, 0.3506, 0.5028]], "relaxed_in": "r²SCAN+rVV10", "before_relaxation": {"source": "a measured one from the Crystallography Open Database", "space_group": "P2_1", "cell": {"a": 7.115, "b": 8.384, "c": 12.922, "beta": 105.27}, "sites": [["C", "2a", 0.0085, 0, 0.1925], ["C", "2a", 0.0225, 0.0461, 0.8022], ["C", "2a", 0.0502, 0.223, 0.5634], ["C", "2a", 0.0606, 0.4779, 0.0315], ["C", "2a", 0.1023, 0.4642, 0.142], ["C", "2a", 0.1199, 0.1327, 0.6555], ["C", "2a", 0.1742, 0.4009, 0.976], ["C", "2a", 0.1764, 0.298, 0.5155], ["C", "2a", 0.2585, 0.3722, 0.1976], ["C", "2a", 0.3184, 0.1176, 0.695], ["C", "2a", 0.3292, 0.3074, 0.0302], ["C", "2a", 0.3696, 0.2798, 0.5578], ["C", "2a", 0.3717, 0.2937, 0.1414], ["C", "2a", 0.4057, 0.8053, 0.0437], ["C", "2a", 0.4304, 0.6681, 0.7021], ["C", "2a", 0.4455, 0.1903, 0.6458], ["H", "2a", 0.0095, 0.6089, 0.8309], ["H", "2a", 0.0116, 0.994, 0.2671], ["H", "2a", 0.0447, 0.0393, 0.0053], ["H", "2a", 0.0834, 0.7327, 0.4662], ["H", "2a", 0.1295, 0.3605, 0.4548], ["H", "2a", 0.1291, 0.9606, 0.1824], ["H", "2a", 0.1363, 0.0932, 0.843], ["H", "2a", 0.2868, 0.3633, 0.2719], ["H", "2a", 0.3176, 0.6007, 0.6812], ["H", "2a", 0.3181, 0.8347, 0.9763], ["H", "2a", 0.3388, 0.7384, 0.0827], ["H", "2a", 0.3679, 0.0569, 0.7564], ["H", "2a", 0.4052, 0.7667, 0.6632], ["H", "2a", 0.4205, 0.6782, 0.3276], ["H", "2a", 0.4512, 0.8996, 0.0847], ["H", "2a", 0.4604, 0.1156, 0.3136], ["O", "2a", 0.1469, 0.4068, 0.8678], ["O", "2a", 0.4341, 0.2216, 0.975], ["O", "2a", 0.4727, 0.6995, 0.8138], ["N", "2a", 0.0153, 0.5565, 0.2983], ["F", "2a", 0.4942, 0.3546, 0.5101]]}}, "values": {"formation_energy_eV_per_atom": -0.191, "energy_above_hull_meV_per_atom": 277, "cohesive_energy_eV_per_atom": 4.92, "band_gap_eV": 2.7, "gap_is_direct": false, "least_direct_gap_eV": 2.71, "density_g_per_cm3": 1.41, "volume_Å3_per_atom": 9.22, "magnetic_order": "none", "covalent_groups_of_non_metals_per_formula_unit": {"C16H16FNO3": 1}, "dimensions_of_bonding": 0, "is_polar": true, "nearest_neighbours_Å": {"C–H": 1.08, "C–N": 1.28, "C–O": 1.35, "C–F": 1.36, "C–C": 1.38}, "neighbours": {"C1, C14 and C15": "3 H at 1.09 to 1.10 Å and 1 O at 1.42 to 1.43 Å", "C2": "1 H at 1.09 Å, 1 N at 1.28 Å and 1 C at 1.46 Å (N–C–C 123°)", "C3, C4, C8, C9, C10 and C16": "1 H at 1.08 to 1.09 Å and 2 C at 1.38 to 1.40 Å (C–C–C 118 to 121°)", "C5": "3 C (2 at 1.40 and 1 at 1.46 Å)", "C6": "2 C at 1.40 Å and 1 N at 1.40 Å", "C7, C11 and C13": "1 O at 1.35 to 1.36 Å and 2 C at 1.39 to 1.41 Å", "C12": "1 F at 1.36 Å and 2 C at 1.38 Å", "H1, H2, H3, H4, H5, H6, H7, H8, H9, H10, H11, H12, H13, H14, H15 and H16": "1 C at 1.08 to 1.10 Å", "O1, O2 and O3": "2 C at 1.35 to 1.43 Å (114 to 117° apart)", "N": "2 C at 1.28 and 1.40 Å (119° apart)", "F": "1 C at 1.36 Å"}, "lowest_mixture_of_other_formulas": [{"formula": "C", "share_of_atoms": 0.392}, {"formula": "H2O", "space_group": "R-3", "share_of_atoms": 0.243, "formation_energy_eV_per_atom": -1.067, "structure_is_from": "the Materials Project"}, {"formula": "CH4", "space_group": "I-43m", "share_of_atoms": 0.203, "formation_energy_eV_per_atom": -0.258, "structure_is_from": "the Materials Project"}, {"formula": "NH4F", "space_group": "P-43m", "share_of_atoms": 0.162, "formation_energy_eV_per_atom": -0.962, "structure_is_from": "our own calculations"}], "energy_above_that_mixture_meV_per_atom": 277}, "measured": ["Measured at an unlisted temperature: a = 7.115 Å, b = 8.384 Å, c = 12.922 Å and β = 105.27° (Balachandar et al., Acta Crystallographica E, 2013; COD 2238333). The relaxed volume is 8.3% smaller. In the measured cell, the relaxed fractional coordinates put every atom but H within 0.30 Å of its measured place, and every H within 0.47 Å. A measured place of H is often rough, above all where it was found with X-rays, which hardly see H and put it too near the atom that it is bonded to. One C atom's 2 nearest C in the measured crystal lie at a mean of 1.35 Å, and in the relaxed one the same atoms lie at a mean of 1.38 Å. Either the calculation or the measurement may be at fault, since published coordinates are often much less sure than the cell."], "notes_on_the_results": {"notes": ["DFT reaches this structure both by itself and after a learned potential has taken the relaxation's first steps. No distortion of lower symmetry was looked for, except any that an order of spins or orbitals brings, so the crystal may be unstable against one.", "Its volume ends 8% smaller than in the measured structure from which it began. The calculation leaves out thermal and zero-point expansion.", "The strongest bonds, judged by their lengths, form separate C₁₆H₁₆O₃NF groups, and the shortest contact between those is H–N at 2.25 Å. Between atoms other than H it is C–O at 3.05 Å.", "The NH₄F in the mixture lies 11 meV per atom below a measured form, which is in space group P6_3mc (COD 2107259).", "No moments survive from a start with parallel spins.", "The band gap is indirect, from Γ to the zone-boundary point k = (0, 0, 0.5). At their nearest, the two edges' k-points lie 0.26 Å⁻¹ apart. The least direct gap lies at Γ. Here k is in the reciprocal axes of the conventional cell."]}, "run_times": {"relaxation_and_ground_state": ["The learned potential PET-MAD, first guess at the structure, which DFT may not use (74 atoms): 63 s on 4 vCPUs (AMD EPYC).", "r²SCAN+rVV10 single point, 2 runs (74 atoms, spin-polarised): 46 s (18 k-points) and 52 s (16 k-points) on 16 vCPUs (Intel Xeon).", "r²SCAN+rVV10 relaxation, 5 runs (74 atoms): from 17 s (12 k-points, 2 steps) to 77 s (18 k-points, 16 steps) on 16 vCPUs (Intel Xeon), summing to 3.2 min.", "r²SCAN+rVV10 single point with band energies, 2 runs (74 atoms, 16 k-points): 38 s (bands at 20 k-points) and 46 s (bands at 51 k-points) on 16 vCPUs (Intel Xeon).", "Together these used 1.7 vCPU-hours."]}}